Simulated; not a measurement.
{"formula": "Y8CS3", "space_group": "R-3m", "property": "relaxed structure and formation energy", "method": {"name": "r²SCAN+rVV10", "program": "dft", "known_error": "On compounds with a large volume per atom in our tests, it missed measured formation enthalpies by 0.06 eV per atom and volumes by 1.7% on average. Its competing phases and elements may have used any of our builds. Put on one zero, their energies agreed within 0.13 meV per atom in nine of ten, but about one magnetic run in fifty ended in another state."}, "notes": ["A learned potential took the relaxation's first steps, and DFT finished it. No distortion of lower symmetry was looked for, except any that an order of spins or orbitals brings, so the crystal may be unstable against one.", "The hull is built from a list of measured and predicted phases of these elements, in the same method. Most of those were relaxed by a learned potential and then loosely by DFT, which in a few left the potential's cell as it was.", "In our tests the cohesive energies of 22 transition metals missed by 0.4 eV per atom on average, and a compound carries its elements' errors in proportion.", "A label such as Y1 counts that element's sites, in the structure's order.", "Our list of phases has no other structure of this formula, so none was compared."], "caution": "Some of these results are doubtful; see the notes after them.", "values": {"formation_energy_eV_per_atom": -1.266, "energy_above_hull_meV_per_atom": 56, "cohesive_energy_eV_per_atom": 5.57, "band_gap_eV": 0.0, "states_at_fermi_level_per_eV_per_atom": 0.24, "unenhanced_sommerfeld_coefficient_mJ_per_K2_per_mol_of_atoms": 0.57, "density_g_per_cm3": 4.5, "volume_Å3_per_atom": 25.21, "magnetic_order": "antiferromagnetic", "kind_of_order_is_decided_in_this_method": true, "net_moment_μB_per_formula_unit": 0.0, "dimensions_of_bonding": 3, "is_polar": false, "nearest_neighbours_Å": {"Y–C": 2.5, "Y–S": 2.69}, "neighbours": {"Y1": "3 S at 2.69 Å and 3 Y at 3.65 Å", "Y2": "1 C at 2.50 Å, 2 S at 2.72 Å and 5 Y (2 at 3.47, 2 at 3.59 and 1 at 3.65 Å)", "C": "6 Y at 2.50 Å [CY₆ octahedron]", "S": "6 Y (2 at 2.69 and 4 at 2.72 Å) [SY₆ octahedron, angles 83 to 97°]"}, "lowest_mixture_of_other_formulas": [{"formula": "Y6CS5", "space_group": "C2/m", "share_of_atoms": 0.333, "formation_energy_eV_per_atom": -2.101, "structure_is_from": "Alexandria"}, {"formula": "Y3CS2", "space_group": "C2/m", "share_of_atoms": 0.333, "formation_energy_eV_per_atom": -1.865, "structure_is_by_analogy": true}, {"formula": "Y", "share_of_atoms": 0.333}], "energy_above_that_mixture_meV_per_atom": 56}, "structure": {"cell": {"a": 7.559, "c": 18.341}, "sites": [["Y", "6c", 0, 0, 0.2478], ["Y", "18h", 0.1529, 0.8471, 0.0814], ["C", "3a", 0, 0, 0], ["S", "9e", 0.5, 0, 0]], "relaxed_in": "r²SCAN+rVV10", "before_relaxation": {"source": "a calculated one from the Alexandria database", "space_group": "R-3m", "cell": {"a": 7.602, "c": 18.298}, "sites": [["Y", "6c", 0, 0, 0.2481], ["Y", "18h", 0.1519, 0.8481, 0.0817], ["C", "3a", 0, 0, 0], ["S", "9e", 0.5, 0, 0]]}}, "notes_on_the_results": {"notes": ["The states at the Fermi level are averaged over about 0.1 eV. Its bands overlap so little that this average may be what gives it most of them, so they and the Sommerfeld coefficient are only rough.", "Through its 3 S, Y1 shares edges with 3 Y, and corners with 9 Y (Y–S–Y 89 to 180°). Through its 1 C and 2 S, Y2 shares edges with 3 Y, and corners with 9 Y (Y–C/S–Y 88 to 180°).", "The formation energy is relative to hcp Y (ferromagnetic in r²SCAN+rVV10, unlike the real metal; the moments lower that metal by about 40 meV per Y atom), graphite and orthorhombic S₈.", "The relaxed crystal is itself among the listed phases, one from Alexandria.", "Only some starts reach its moments, and DFT often gives such a metal moments that the real one lacks, so this one's may not be real.", "It has no gap, as the valence and conduction bands overlap, by at least 0.11 eV."]}, "run_times": {"relaxation_and_ground_state": ["The learned potential PET-MAD, first guess at the structure, which DFT may not use (12 atoms): 14 s on 4 vCPUs (AMD EPYC).", "r²SCAN+rVV10 single point, 3 runs (12 atoms): from 9 s (5×5×5 k-mesh, light settings) to 19 s (3×3×3 k-mesh, spin-polarised) on 4 vCPUs (AMD EPYC), summing to 38 s.", "r²SCAN+rVV10 single point, 10 runs: from 4 s (12 atoms, 5×5×5 k-mesh, spin-polarised, light settings) to 36 s (12 atoms, 7×7×7 k-mesh, spin-polarised) on 16 vCPUs (AMD EPYC), summing to 2.0 min.", "r²SCAN+rVV10 relaxation, 2 runs (12 atoms, 5×5×5 k-mesh): 10 s (6 steps) and 20 s (spin-polarised, 5 steps) on 16 vCPUs.", "r²SCAN+rVV10 single point with band energies, 3 runs (12 atoms, 7×7×7 k-mesh, spin-polarised): from 42 s (bands at 15 k-points) to 47 s (bands at 101 k-points) on 16 vCPUs (AMD EPYC), summing to 2.2 min.", "Together these used 79 vCPU-minutes."]}}